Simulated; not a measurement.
{"formula": "CoP", "space_group": "Pnma", "property": "the elastic constants, and the bulk, shear and Young's moduli", "method": {"name": "small strains, starting from the crystal as relaxed in rVV10", "program": "VASP 6.6.1", "run_in": "rVV10", "as_run": ["VASP strained the relaxed crystal, in rVV10."], "in_general": "The cell is strained slightly along each independent direction, its atoms are relaxed, and the elastic constants are read from the stresses, in the ground state's own method and magnetic order. The moduli are Hill's means for a dense polycrystal at 0 K. They say how a perfect crystal gives at first, and nothing of when it yields or breaks. Our DFT code, VASP or ABINIT gives the forces and stresses, and our own scripts fit the constants to them. Outside our DFT code they also relax the atoms, and they correct VASP's stress for its cutoff."}, "notes": ["VASP strained the relaxed crystal, in rVV10."], "values": {"bulk_modulus_in_GPa": 175, "shear_modulus_in_GPa": 101, "Young's_modulus_in_GPa": 255}, "structure": {"cell": {"a": 5.111, "b": 3.305, "c": 5.596}, "sites": [["Co", "4c", -0.0014, 0.25, 0.1975], ["P", "4c", 0.1938, 0.25, 0.5827]], "relaxed_in": "rVV10", "starting_structure": "a measured one from the Crystallography Open Database"}, "notes_on_the_results": {"notes": ["Elastic constants in GPa (atoms relaxed under strains of about 2%, x along a and y in the plane of a and b): C₁₁ = 321, C₁₂ = 118, C₁₃ = 108, C₂₂ = 280, C₂₃ = 117, C₃₃ = 294, C₄₄ = 105, C₅₅ = 119, C₆₆ = 103.", "A polycrystal, by Hill's mean: bulk modulus 175 GPa, shear modulus 101 GPa, Young's modulus 255 GPa, Poisson's ratio 0.26."]}, "run_times": {"this_calculation": ["The learned potential PET-OMat, finite-difference Hessian to precondition DFT's relaxation, 6 runs (8 atoms): 11 s each on 4 vCPUs (AMD EPYC), summing to 66 s.", "VASP, rVV10 relaxation in a fixed cell for the elastic constants, 6 runs (8 atoms, 3,120 k-points): from 29 min to 41 min (both of those: 3 steps) on 16 vCPUs, summing to 3.5 h.", "Together these used 56 vCPU-hours."]}}